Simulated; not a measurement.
{"formula": "SrTa2S6", "space_group": "C2/m", "property": "Bader charges", "method": {"name": "r²SCAN+rVV10, with Bader's analysis of the density", "program": "our DFT code", "known_error": "In our tests on over 100 crystals, our DFT code's and VASP's mean charges of an element differed by 0.01 e in the median, and by about 0.3 e at most, in perchlorates, where our DFT code's match a calculation with all the electrons."}, "notes": ["Sites are numbered by element in the order of the structure's list, and are given only where an element's atoms differ by 0.05 e or more.", "A Bader charge is not an oxidation state: in a salt it's usually smaller, and in an alloy it also counts how the atoms share the space.", "Our own script averages the atoms' charges, and gives any maximum of the density on a bond between two like atoms of a non-metal or metalloid to those atoms.", "The values leave out spin–orbit coupling.", "The remaining notes are on the crystal's structure and ground state.", "The gap in r²SCAN+rVV10 is typically 20 to 30% too narrow, by our tests."], "structure": {"cell": {"a": 11.876, "b": 4.669, "c": 9.033, "beta": 114.69}, "sites": [["Sr", "2a", 0, 0, 0], ["Ta", "4i", 0.1775, 0, 0.6224], ["S", "4i", 0.0078, 0, 0.68], ["S", "4i", 0.3066, 0, 0.4485], ["S", "4i", 0.3261, 0, 0.8805]], "relaxed_in": "r²SCAN+rVV10", "starting_structure": "a calculated one from the Alexandria database"}, "values": {"mean_charges_e": {"Sr": 1.59, "Ta": 2.21, "S": -1.0}, "charges_of_unlike_sites_e": {"S1": -0.97, "S2": -1.0, "S3": -1.03}, "mean_basin_volumes_Å3": {"Sr": 19.6, "Ta": 12.5, "S": 30.5}}, "ground_state": {"method": "r²SCAN+rVV10", "program": "our DFT code", "energy_above_hull_meV_per_atom": 101, "magnetic_order": "none"}, "run_times": {"this_property": ["Our DFT code, r²SCAN+rVV10 single point with Bader charges (9 atoms, 192 k-points): 9 s on 16 vCPUs (AMD EPYC)."]}}